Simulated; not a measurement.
{"formula": "C4H4ClNOS", "space_group": "P2_1/c", "property": "relaxed structure and formation energy", "method": {"name": "r²SCAN+rVV10", "program": "dft", "known_error": "On molecular and organic crystals with hydrogen in our tests, none with a Hubbard U, it put 14 formation energies 0.1 eV per atom below their measured enthalpies, and made volumes 5% too small, on average. Its competing phases and elements may have used any of our builds. Put on one zero, their energies agreed within 0.13 meV per atom in nine of ten, but about one magnetic run in fifty ended in another state."}, "notes": ["A learned potential took the relaxation's first steps, and DFT finished it. No distortion of lower symmetry was looked for, except any that an order of spins or orbitals brings, so the crystal may be unstable against one.", "The hull is built from a list of measured and predicted phases of these elements, in the same method. Most of those were relaxed by a learned potential and then loosely by DFT, which in a few left the potential's cell as it was.", "The formation energy leaves out zero-point energy, which matters with so much hydrogen.", "The cohesive energy is relative to free atoms, and not to free molecules.", "An organic compound can lie far above the hull and still keep, since its bonds change only over high barriers.", "The groups are judged by their atoms' distances, and leave out bonds to metals.", "A label such as C1 counts that element's sites, in the structure's order.", "The formation energy is relative to graphite, H₂ molecules, O₂ molecules, N₂ molecules, orthorhombic S₈ and Cl₂ molecules.", "Our list of phases has no other structure of this formula, so none was compared.", "In a crystal of molecules, the gap in r²SCAN+rVV10 was typically 35 to 45% narrower than by G₀W₀ in our tests."], "values": {"formation_energy_eV_per_atom": -0.172, "energy_above_hull_meV_per_atom": 354, "cohesive_energy_eV_per_atom": 4.52, "band_gap_eV": 3.34, "gap_is_direct": false, "least_direct_gap_eV": 3.44, "density_g_per_cm3": 1.69, "volume_Å3_per_atom": 12.23, "magnetic_order": "none", "covalent_groups_of_non_metals_per_formula_unit": {"C4H4ClNOS": 1}, "dimensions_of_bonding": 0, "is_polar": false, "nearest_neighbours_Å": {"C–H": 1.08, "C–O": 1.24, "C–C": 1.35, "C–N": 1.39, "N–S": 1.69, "C–Cl": 1.7}, "neighbours": {"C1": "1 O at 1.24 Å, 1 N at 1.39 Å and 1 C at 1.45 Å", "C2": "1 H at 1.08 Å and 2 C at 1.35 and 1.45 Å (C–C–C 112°)", "C3": "1 C at 1.35 Å, 1 Cl at 1.70 Å and 1 S at 1.72 Å", "C4": "3 H at 1.09 Å and 1 N at 1.46 Å", "H1, H2, H3 and H4": "1 C at 1.08 to 1.09 Å", "O": "1 C at 1.24 Å", "N": "2 C at 1.39 and 1.46 Å (124° apart) and 1 S at 1.69 Å", "S": "1 N at 1.69 Å and 1 C at 1.72 Å (N–S–C 90°)", "Cl": "1 C at 1.70 Å"}, "lowest_mixture_of_other_formulas": [{"formula": "NH4Cl", "space_group": "P-43m", "share_of_atoms": 0.5, "formation_energy_eV_per_atom": -0.706, "structure_is_from": "the Materials Project"}, {"formula": "C", "share_of_atoms": 0.292}, {"formula": "CO2", "space_group": "Pa-3", "share_of_atoms": 0.125, "formation_energy_eV_per_atom": -1.384, "structure_is_from": "the Materials Project"}, {"formula": "S", "share_of_atoms": 0.083}], "energy_above_that_mixture_meV_per_atom": 354}, "measured": ["Measured at 173 K: a = 8.029 Å, b = 13.978 Å, c = 5.738 Å and β = 107.81° (Kato et al., Acta Crystallographica E, 2007; COD 2214290). The relaxed volume is 4.2% smaller. In the measured cell, the relaxed fractional coordinates put every atom but H within 0.08 Å of its measured place, and every H within 0.21 Å. A measured place of H is often rough, above all where it was found with X-rays, which hardly see H and put it too near the atom that it is bonded to.", "Measured: volume 12.77 Å³/atom (173 K, diffraction)."], "structure": {"cell": {"a": 7.984, "b": 13.686, "c": 5.65, "beta": 108.02}, "sites": [["C", "4e", 0.0863, 0.0997, 0.3193], ["C", "4e", 0.0976, 0.5731, 0.2798], ["C", "4e", 0.1915, 0.6034, 0.1314], ["C", "4e", 0.2865, 0.1728, 0.7137], ["H", "4e", 0.1494, 0.5319, 0.4507], ["H", "4e", 0.2992, 0.138, 0.8919], ["H", "4e", 0.3069, 0.2514, 0.7383], ["H", "4e", 0.3827, 0.142, 0.6339], ["O", "4e", 0.2077, 0.0821, 0.2327], ["N", "4e", 0.1134, 0.1517, 0.5394], ["S", "4e", 0.0681, 0.6644, 0.8695], ["Cl", "4e", 0.4111, 0.5899, 0.1767]], "relaxed_in": "r²SCAN+rVV10", "before_relaxation": {"source": "a measured one from the Crystallography Open Database", "space_group": "P2_1/c", "cell": {"a": 8.029, "b": 13.978, "c": 5.738, "beta": 107.81}, "sites": [["C", "4e", 0.0852, 0.0996, 0.3169], ["C", "4e", 0.0998, 0.5757, 0.2817], ["C", "4e", 0.1912, 0.6055, 0.1369], ["C", "4e", 0.2856, 0.1686, 0.7057], ["H", "4e", 0.1495, 0.5427, 0.4317], ["H", "4e", 0.296, 0.1397, 0.8651], ["H", "4e", 0.3014, 0.238, 0.7246], ["H", "4e", 0.3755, 0.1419, 0.6412], ["O", "4e", 0.2041, 0.0823, 0.2303], ["N", "4e", 0.1122, 0.1481, 0.5356], ["S", "4e", 0.0678, 0.6626, 0.8754], ["Cl", "4e", 0.4107, 0.5941, 0.1809]]}}, "notes_on_the_results": {"notes": ["The strongest bonds, judged by their lengths, form separate C₄H₄ONSCl groups, and the shortest contact between those is H–O at 2.17 Å. Between atoms other than H it is O–Cl at 2.93 Å.", "No moments survive from a start with parallel spins.", "The band gap is indirect, from the zone-boundary point k = (0.5, 0, 0) to a point near k = (0.36, 0.08, −0.49). The least direct gap lies at the zone-boundary point k = (0.5, 0, 0). Here k is in the reciprocal axes of the conventional cell."]}, "run_times": {"relaxation_and_ground_state": ["The learned potential PET-MAD, first guess at the structure, which DFT may not use (48 atoms): 22 s on 4 vCPUs (AMD EPYC).", "r²SCAN+rVV10 single point (48 atoms, 20 k-points, spin-polarised): 14 s on 16 vCPUs (AMD EPYC).", "r²SCAN+rVV10 relaxation, 2 runs (48 atoms): 18 s (90 k-points, 2 steps) and 35 s (20 k-points, 13 steps) on 16 vCPUs.", "r²SCAN+rVV10 single point with band energies, 3 runs (48 atoms, 24 k-points): from 9 s (bands at 15 k-points) to 20 s (bands at 45 k-points) on 16 vCPUs (AMD EPYC), summing to 47 s.", "Together these used 32 vCPU-minutes."]}}